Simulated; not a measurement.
{"formula": "Fr2ThPo3", "space_group": "C2/m", "property": "Bader charges", "method": {"name": "r²SCAN+rVV10, with Bader's analysis of the density", "program": "our DFT code", "known_error": "In our tests on over 100 crystals, our DFT code's and VASP's mean charges of an element differed by 0.01 e in the median, and by about 0.3 e at most, in perchlorates, where our DFT code's match a calculation with all the electrons."}, "notes": ["A Bader charge is not an oxidation state: in a salt it's usually smaller, and in an alloy it also counts how the atoms share the space.", "Our own script averages the atoms' charges, and gives any maximum of the density on a bond between two like atoms of a non-metal or metalloid to those atoms.", "The values leave out spin–orbit coupling.", "The remaining notes are on the crystal's structure and ground state.", "Nearly all the compounds of Fr and Po from which the hull is built are copies of like elements' compounds, so a missing competing phase is likelier than usual.", "Without spin–orbit coupling, the gap in r²SCAN+rVV10 of a compound of Pb, Bi or Po can be far wider than the real one, as it is in PbTe and Bi₂Te₃.", "With spin–orbit coupling a gap in r²SCAN+rVV10 is usually too narrow, so it needn't be nearer the real one than the gap without."], "structure": {"cell": {"a": 8.651, "b": 14.894, "c": 9.606, "beta": 107.48}, "sites": [["Fr", "2a", 0, 0, 0], ["Fr", "2d", 0, 0.5, 0.5], ["Fr", "4g", 0, 0.3548, 0], ["Th", "4h", 0, 0.169, 0.5], ["Po", "4i", 0.1811, 0, 0.6938], ["Po", "8j", 0.2362, 0.1936, 0.2949]], "relaxed_in": "r²SCAN+rVV10", "starting_structure": "a guess, made by putting other elements into another crystal's structure, with its cell estimated from like compounds, by learned potentials and a fit to DFT's volumes"}, "values": {"mean_charges_e": {"Fr": 0.74, "Th": 1.96, "Po": -1.14}, "mean_basin_volumes_Å3": {"Fr": 47.1, "Th": 26.5, "Po": 57.5}}, "ground_state": {"method": "r²SCAN+rVV10", "program": "our DFT code", "energy_above_hull_meV_per_atom": 0, "magnetic_order": "none"}, "run_times": {"this_property": ["Our DFT code, r²SCAN+rVV10 single point with Bader charges (12 atoms, 84 k-points): 1.8 min on 16 vCPUs (Intel Xeon)."]}}